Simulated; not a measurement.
{"material": "amorphous SiO₂/largely crystalline HfO₂ with an oxide layer of 75% U and 25% Be", "family": "dipole layers between amorphous silica and largely crystalline hafnia", "design": {"dopant": "Be", "codopant": "U", "share": 75}, "added_cations_1e14_per_cm2": {"Be": 1.81, "U": 5.44}, "method": "Learned potentials made this structure. NEP89 quenched the two films, and PET-MAD relaxed them, and then, with every mass set to 25 u, melted the middle of the stack at 5000 K, held it at 3200 K for 4.5 ps, cooled it to 1400 K in 9 ps and then to 100 K, and relaxed it. r²SCAN at 500 eV (PAW, Γ point, dipole correction) then relaxed it for up to 12 steps, towards 0.12 eV/Å. Atoms tagged 0 stayed where the potentials put them, and those tagged 2 moved as one body. The undoped stacks' and crystalline oxides' values were calculated beforehand in the DFT code, with the same PAW files. A threshold shift is the vacuum step of a blank, which is the same stack with a layer of HfO₂, less this stack's.", "check_against_measurements": "This method missed its check: for six elements, differences between mean shifts were 0.32 V off, where 0.25 was allowed and predicting no change gives 0.44. That supports a large change's direction, and not its size. The other quantities are unchecked. No measured shift was compared for Be. No measured shift was compared for U.", "limits": "There is no silicon channel, gate metal or fixed charge, and the layer was put at the interface by hand. The potentials have no explicit long-range electrostatics. PET-MAD's energies favour large dipoles more than r²SCAN's do, so it probably exaggerates differences between layers. The slab's free faces can set its gap. The melt's height is fixed by an assumed volume for each oxide, which the added thickness mostly repeats.", "note": "This is one small glass. Its step scatters from glass to glass by 0.6 to 1.2 V, depending on the layer, so only the mean of many is a prediction. A state's shares are as the DFT code divides it among the atoms, and another division would give other shares.", "zero_of_the_shifts": "The blank only adds HfO₂ to HfO₂, which should shift nothing, yet its vacuum step lies 0.26 ± 0.05 V from that of the stack with no layer, for an unknown cause. So the zero of these shifts is unsure by about that much, and those from the blank were mostly more negative than the measured ones. This layer's mean shift is negative from the blank and positive from the stack with no layer, so the calculation doesn't show which way it moves a threshold.", "threshold_shift_of_all_cells_V": {"mean": -0.044, "standard_error": 0.062, "cells": 123, "mean_from_the_stack_with_no_layer": 0.228}, "r2SCAN": {"vacuum_step_hafnia_less_silica_eV": -1.571, "slab_gap_eV": 1.351, "highest_filled_state_shares": {"O": 0.93, "Si": 0.04, "Hf": 0.0, "U": 0.01, "Be": 0.03}, "lowest_empty_state_shares": {"O": 0.14, "Si": 0.0, "Hf": 0.0, "U": 0.86, "Be": 0.0}, "threshold_shift_V": 0.206, "largest_force_left_eV_per_angstrom": 0.407, "dopants": {"Be": {"effective_coordination_number": 2.91, "oxygen_bond_angstrom": 1.545, "share_of_its_oxygens_on_Si": 0.8, "share_of_its_oxygens_on_Hf": 0.0}, "U": {"effective_coordination_number": 4.12, "oxygen_bond_angstrom": 1.995, "share_of_its_oxygens_on_Si": 0.2, "share_of_its_oxygens_on_Hf": 0.64}}, "Si_O_Si_bridges": 42, "oxygens_on_one_Si": 12, "O_O_bonds": 0}, "structure_from_the_learned_potentials": {"cell_angstrom": [10.5, 10.5, 30.0], "elements": "O O O O O Si Si O Si Si Si Si O O O O O O Si O O O Si O Si Si O Si Si O O O O O O Si O O O O Si O O O O Si Si Si O O O Si Si Si O O O O O O O Si O O O Si O O Si Si O O Hf O O O Hf Hf O O O O Hf O O Hf O O Hf O Hf O O O Hf O O O O O Hf Hf O O O O O O O Hf O O O O O O O Hf Hf Hf Hf O O O O O Hf O O Hf Hf O O Hf Hf O O Hf Hf O Hf Hf O O O O U O U O O U U O O O U O Be O O O Be U O O O O O O O O", "tags": "0001110111010010110000111011001110100011000101001010110000100111100011111221121121211121112222111222211222222112111211222111222222121121121112211111111111111111111111111111", "positions_angstrom": [[0.65, 7.372, 8.728], [7.923, 1.244, 8.957], [8.606, 9.774, 5.944], [10.411, 9.709, 13.394], [3.122, 10.066, 10.797], [8.238, 6.384, 9.985], [7.054, 9.508, 6.386], [7.136, 5.864, 11.088], [8.272, 2.784, 9.307], [6.222, 4.511, 10.957], [3.577, 5.791, 7.319], [2.288, 6.708, 12.662], [9.646, 9.429, 8.251], [1.666, 3.479, 5.392], [9.503, 5.398, 10.187], [0.365, 2.667, 7.49], [7.75, 2.374, 15.11], [3.238, 6.3, 11.363], [6.63, 6.561, 7.122], [2.725, 1.775, 7.013], [2.504, 6.864, 6.72], [7.392, 6.573, 8.566], [4.529, 2.75, 12.955], [1.476, 1.491, 11.418], [6.954, 7.862, 15.701], [6.426, 0.661, 8.694], [5.513, 0.378, 9.959], [6.364, 1.501, 14.937], [10.016, 9.482, 6.683], [9.395, 3.806, 5.619], [0.401, 6.365, 15.068], [9.637, 2.667, 10.089], [6.238, 8.273, 14.316], [0.58, 0.2, 6.5], [3.997, 8.61, 15.774], [1.262, 1.297, 7.503], [8.175, 3.65, 7.932], [7.003, 2.709, 5.693], [7.056, 3.334, 10.255], [5.054, 4.981, 9.948], [0.353, 3.848, 6.343], [1.536, 0.612, 8.932], [5.041, 6.431, 7.41], [4.527, 1.425, 12.05], [3.737, 4.37, 6.573], [6.544, 9.38, 13.183], [5.783, 1.675, 6.002], [3.136, 2.977, 6.008], [6.319, 3.609, 17.122], [4.432, 2.27, 5.275], [5.326, 9.391, 12.108], [7.929, 3.869, 6.345], [3.49, 5.156, 10.219], [1.652, 0.169, 10.467], [6.676, 9.743, 7.959], [6.801, 7.912, 6.217], [5.627, 1.62, 7.636], [6.175, 0.134, 5.56], [6.61, 0.356, 13.836], [0.434, 5.36, 6.96], [0.163, 8.031, 6.267], [10.229, 8.527, 9.46], [0.549, 9.436, 10.569], [5.427, 3.926, 12.27], [2.661, 5.618, 13.811], [0.928, 6.899, 7.173], [2.892, 5.455, 8.75], [7.207, 5.324, 6.235], [4.61, 0.047, 11.234], [1.958, 3.019, 11.728], [2.882, 3.688, 10.589], [8.734, 3.403, 12.561], [4.965, 2.204, 20.417], [1.466, 0.204, 22.712], [10.21, 8.309, 24.722], [3.39, 6.756, 21.033], [6.17, 9.79, 18.48], [3.213, 1.62, 23.196], [2.117, 8.102, 13.487], [8.769, 4.992, 16.54], [6.715, 0.251, 24.667], [7.452, 9.052, 20.048], [10.211, 6.869, 23.199], [7.109, 4.939, 14.313], [5.258, 5.914, 18.653], [8.472, 7.212, 20.225], [4.962, 7.984, 22.909], [0.237, 8.889, 15.983], [8.586, 0.234, 20.506], [3.888, 3.892, 19.725], [4.963, 9.457, 24.297], [8.474, 5.455, 22.713], [3.213, 0.251, 24.669], [8.46, 7.981, 22.911], [1.204, 1.493, 16.914], [1.44, 2.433, 18.854], [6.28, 3.96, 20.641], [6.709, 8.31, 24.725], [4.962, 2.735, 22.905], [6.714, 5.5, 24.668], [4.963, 4.206, 24.296], [5.026, 5.568, 20.614], [6.662, 6.694, 21.065], [10.216, 5.5, 24.672], [3.213, 5.502, 24.67], [3.214, 8.311, 24.723], [8.474, 0.204, 22.713], [1.465, 5.454, 22.713], [10.215, 0.249, 24.67], [7.936, 1.931, 17.228], [6.953, 1.616, 21.075], [8.463, 2.732, 22.91], [10.375, 10.015, 20.224], [6.054, 6.593, 16.271], [9.05, 6.407, 13.051], [1.462, 7.982, 22.912], [7.962, 0.503, 18.604], [1.85, 4.71, 15.348], [3.211, 6.871, 23.198], [6.71, 6.871, 23.199], [1.463, 9.456, 24.298], [9.81, 1.666, 16.754], [8.149, 3.155, 18.788], [5.116, 2.42, 14.424], [4.968, 0.208, 22.712], [10.215, 3.059, 24.72], [8.463, 9.455, 24.298], [6.711, 3.061, 24.721], [1.466, 2.732, 22.908], [1.465, 4.205, 24.297], [8.308, 3.502, 20.732], [3.215, 3.06, 24.722], [4.652, 8.491, 18.579], [1.515, 0.664, 20.015], [6.712, 1.622, 23.197], [9.799, 1.964, 20.949], [0.149, 3.721, 14.654], [8.466, 4.206, 24.297], [2.411, 4.138, 18.333], [5.151, 0.954, 18.999], [4.268, 7.1, 17.225], [10.214, 1.619, 23.196], [4.964, 5.456, 22.711], [3.165, 1.505, 21.031], [7.823, 6.856, 18.235], [10.274, 7.224, 21.12], [8.768, 4.263, 14.342], [0.809, 6.619, 11.926], [2.134, 9.04, 15.689], [8.539, 7.542, 15.459], [0.635, 3.977, 11.781], [7.1, 5.13, 17.812], [10.209, 6.822, 16.831], [8.734, 5.247, 19.943], [8.983, 7.853, 10.284], [1.596, 5.71, 19.506], [9.791, 8.066, 13.171], [0.812, 5.084, 17.195], [0.147, 5.421, 11.194], [3.324, 5.323, 16.836], [6.853, 8.979, 16.835], [2.362, 3.073, 16.485], [9.746, 3.257, 11.433], [1.664, 7.537, 20.016], [2.116, 7.592, 17.321], [1.993, 0.48, 15.309], [2.901, 3.067, 13.086], [7.978, 8.989, 12.581], [10.148, 7.591, 18.633], [2.358, 9.222, 20.385], [6.254, 0.96, 16.461], [1.772, 0.004, 18.096]]}, "structure_after_r2SCAN": {"cell_angstrom": [10.5, 10.5, 30.0], "elements": "O O O O O Si Si O Si Si Si Si O O O O O O Si O O O Si O Si Si O Si Si O O O O O O Si O O O O Si O O O O Si Si Si O O O Si Si Si O O O O O O O Si O O O Si O O Si Si O O Hf O O O Hf Hf O O O O Hf O O Hf O O Hf O Hf O O O Hf O O O O O Hf Hf O O O O O O O Hf O O O O O O O Hf Hf Hf Hf O O O O O Hf O O Hf Hf O O Hf Hf O O Hf Hf O Hf Hf O O O O U O U O O U U O O O U O Be O O O Be U O O O O O O O O", "tags": "0001110111010010110000111011001110100011000101001010110000100111100011111221121121211121112222111222211222222112111211222111222222121121121112211111111111111111111111111111", "positions_angstrom": [[0.65, 7.372, 8.728], [7.923, 1.244, 8.957], [8.606, 9.774, 5.944], [10.537, 9.519, 13.549], [3.102, 10.08, 10.777], [8.208, 6.377, 9.989], [7.054, 9.508, 6.386], [7.067, 5.853, 11.053], [8.265, 2.78, 9.306], [6.19, 4.472, 10.94], [3.577, 5.791, 7.319], [2.299, 6.666, 12.628], [9.646, 9.429, 8.251], [1.666, 3.479, 5.392], [9.475, 5.403, 10.235], [0.365, 2.667, 7.49], [7.595, 2.494, 15.148], [3.166, 6.133, 11.356], [6.63, 6.561, 7.122], [2.725, 1.775, 7.013], [2.504, 6.864, 6.72], [7.392, 6.573, 8.566], [4.457, 2.763, 12.954], [1.41, 1.449, 11.446], [6.852, 7.981, 15.632], [6.426, 0.661, 8.694], [5.493, 0.432, 9.953], [6.233, 1.594, 15.016], [10.016, 9.482, 6.683], [9.395, 3.806, 5.619], [0.515, 7.061, 14.98], [9.61, 2.689, 10.121], [6.147, 8.278, 14.216], [0.58, 0.2, 6.5], [3.869, 8.693, 15.529], [1.262, 1.297, 7.503], [8.175, 3.65, 7.932], [7.003, 2.709, 5.693], [7.047, 3.311, 10.259], [5.017, 4.877, 9.917], [0.353, 3.848, 6.343], [1.536, 0.612, 8.932], [5.041, 6.431, 7.41], [4.483, 1.409, 12.092], [3.737, 4.37, 6.573], [6.45, 9.477, 13.198], [5.783, 1.675, 6.002], [3.136, 2.977, 6.008], [6.174, 3.795, 17.32], [4.432, 2.27, 5.275], [5.314, 9.427, 12.058], [7.929, 3.869, 6.345], [3.454, 5.037, 10.179], [1.622, 0.163, 10.459], [6.676, 9.743, 7.959], [6.801, 7.912, 6.217], [5.627, 1.62, 7.636], [6.175, 0.134, 5.56], [6.448, 0.386, 13.979], [0.434, 5.36, 6.96], [0.163, 8.031, 6.267], [10.219, 8.519, 9.455], [0.532, 9.422, 10.578], [5.387, 3.894, 12.248], [2.552, 5.682, 13.89], [0.928, 6.899, 7.173], [2.892, 5.455, 8.75], [7.207, 5.324, 6.235], [4.58, 0.083, 11.206], [1.889, 2.992, 11.69], [2.797, 3.581, 10.491], [8.66, 3.492, 12.598], [4.714, 2.529, 20.408], [1.209, 0.528, 22.743], [9.954, 8.634, 24.753], [3.148, 7.137, 21.068], [6.02, 10.185, 18.243], [2.956, 1.945, 23.227], [2.437, 8.181, 13.25], [8.442, 5.056, 16.51], [6.458, 0.575, 24.698], [7.191, 9.354, 19.956], [9.954, 7.193, 23.23], [6.79, 5.015, 14.23], [5.17, 6.266, 18.668], [8.205, 7.55, 20.181], [4.705, 8.308, 22.94], [-0.016, 9.271, 16.212], [8.302, 0.46, 20.571], [3.61, 4.275, 19.763], [4.706, 9.781, 24.328], [8.217, 5.78, 22.744], [2.956, 0.576, 24.7], [8.203, 8.306, 22.942], [1.104, 1.644, 17.176], [1.176, 2.825, 19.022], [6.042, 4.282, 20.58], [6.452, 8.634, 24.756], [4.705, 3.059, 22.936], [6.457, 5.824, 24.699], [4.706, 4.531, 24.327], [4.781, 5.931, 20.621], [6.421, 7.048, 21.093], [9.959, 5.825, 24.703], [2.956, 5.826, 24.701], [2.957, 8.636, 24.754], [8.217, 0.528, 22.744], [1.208, 5.778, 22.744], [9.958, 0.574, 24.701], [7.895, 2.23, 17.266], [6.741, 1.962, 21.094], [8.206, 3.057, 22.941], [10.064, 10.129, 20.584], [5.945, 6.768, 16.282], [8.814, 6.41, 12.902], [1.205, 8.306, 22.943], [7.84, 0.786, 18.604], [1.587, 5.074, 15.482], [2.954, 7.196, 23.229], [6.453, 7.195, 23.23], [1.206, 9.781, 24.329], [9.757, 1.897, 16.777], [8.157, 3.396, 18.857], [4.981, 2.469, 14.46], [4.711, 0.532, 22.743], [9.958, 3.384, 24.751], [8.206, 9.78, 24.329], [6.454, 3.385, 24.752], [1.209, 3.056, 22.939], [1.208, 4.53, 24.328], [8.044, 3.787, 20.776], [2.958, 3.384, 24.753], [4.522, 8.87, 18.367], [1.09, 1.116, 20.375], [6.455, 1.947, 23.228], [9.666, 2.17, 21.015], [-0.069, 4.239, 14.647], [8.209, 4.53, 24.328], [2.065, 4.538, 18.488], [4.98, 1.271, 19.026], [4.114, 7.406, 17.146], [9.957, 1.943, 23.227], [4.707, 5.781, 22.742], [2.92, 1.88, 21.086], [7.901, 7.173, 18.116], [9.978, 7.418, 21.152], [8.484, 4.454, 14.332], [0.747, 6.63, 12.029], [1.97, 9.066, 15.177], [8.426, 7.605, 15.269], [0.592, 3.978, 11.783], [6.991, 5.379, 17.885], [10.073, 7.471, 16.892], [8.329, 5.566, 19.939], [8.972, 7.854, 10.315], [1.37, 6.259, 19.491], [9.614, 8.02, 13.098], [0.446, 5.646, 17.196], [0.124, 5.425, 11.237], [3.054, 5.642, 17.004], [6.839, 9.183, 16.682], [1.953, 3.425, 16.632], [9.665, 3.315, 11.451], [1.345, 8.046, 20.257], [1.993, 8.007, 17.008], [2.073, 0.472, 15.711], [2.85, 3.101, 13.016], [7.951, 9.198, 12.642], [10.08, 8.184, 18.732], [2.157, 9.637, 20.696], [6.123, 1.145, 16.577], [1.309, 0.32, 18.611]]}, "run_times": ["melt and quench of 2 cells with the learned potential PET-MAD, 64 runs (172 atoms): 2,895 to 4,950 s each on 4 vCPUs (AMD EPYC, Intel Xeon).", "r²SCAN relaxation, 128 runs (172 atoms): 465 to 4,455 s each on 16 vCPUs (AMD EPYC, Intel Xeon).", "HSE06 single point, 4 runs (172 atoms): 569 to 924 s each on 16 vCPUs (AMD EPYC)."]}